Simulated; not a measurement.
{"material": "P6₃/mcm Hf₅Si₃(10-10) on Pm-3m VRh₃(110)", "family": "joints between two conductors", "design": {"substrate": "VRh3", "film": "Hf5Si3", "fit": 1}, "method": "One abrupt interface between two stoichiometric slabs in vacuum, at 0 K, with the film strained to the substrate. Indices are on the axes of each space group's standard setting. Each crystal was relaxed beforehand in r²SCAN+rVV10 in VASP. The learned potential PET-MAD ranked its faces and endings, and with D3 chose the arrangement, and but for magnetic metals and some other magnets set the film's thinning and inner displacements and each slab's far face, which DFT holds as they are. r²SCAN+rVV10 in our DFT code (PAW, 480 eV, dipole correction) relaxed up to 6 Å on each side of the interface, and the same atoms of each slab alone, for up to three pairs of endings. The values are those of the pair with the highest work of separation less the cost of its two cuts, which is the potential's less what the bare slabs gain in DFT.", "check_against_measurements": {"summary": "The works were compared with published values for 30 pairs. The 6 pairs of solid elements, whose values rest on estimated surface energies, were 0.27 J/m² off (root mean square), but the 24 of a metal on a carbide, nitride or boride, mostly measured as liquid drops and then raised by 28% (the median by which the solid metals' calculated surface energies exceed their liquids' measured surface tensions), were 1.3 J/m² too high on average, and their differences hardly beat predicting none (1.15 against 1.26 J/m²). The work functions of 41 faces, nearly all of elements, were 0.31 eV off, and 0.11 eV too low on average. Works between other compounds, and the distance, are unchecked. About a fifth of the library was added after this comparison: most of its magnets, ordered alloys and semimetals, every crystal of over 24 atoms, and those with Pr, Nd or a noble gas.", "properties": {"work of separation": {"bar": "missed, with an error in a change of 1.18 J/m², against a bar of 0.45 and 1.44 for predicting no change", "least_change_taken_as_resolved": "1.45 J/m²"}, "contact potential": {"bar": "missed, with an error in a change of 0.41 eV, against a bar of 0.30 and 0.82 for predicting no change", "least_change_taken_as_resolved": "0.45 eV"}}}, "warnings": ["Nothing tests how far the two crystals would react in time, or whether this interface could be grown. Other faces, endings or oxygen contents can give very different values."], "caution": "Some of these results are doubtful; see the notes after them.", "substrate": {"formula": "VRh3", "space_group": "Pm-3m", "lattice_lengths_A": [3.769, 3.769, 3.769], "face": "(110)", "cells_in_the_ending": 1, "outer_planes_before_relaxing": "Rh, VRh at 1.3 Å, Rh₂ at 2.7 Å (the cut goes through a plane of Rh₂, and leaves it partly filled, with Rh)", "on_the_relaxed_bare_face": "each element's outermost atom lies at a depth of 0.0 Å for Rh and 1.3 Å for V", "bare_work_function_eV": 4.17}, "film": {"formula": "Hf5Si3", "space_group": "P6_3/mcm", "lattice_lengths_A": [7.846, 7.846, 5.456], "face": "(10-10)", "cells_in_the_ending": 1, "outer_planes_before_relaxing": "Hf₂, Hf₂ at 0.5 Å, Si₂ at 0.9 Å, Si₂ at 2.4 Å", "on_the_relaxed_bare_face": "each element's outermost atom lies at a depth of 0.0 Å for Hf and 0.8 Å for Si", "note": "The lattice lengths are the unstrained crystal's, and the bare levels the strained film's.", "bare_work_function_eV": 4.17}, "fit": "1 cell of Hf₅Si₃(10-10) on 2 of VRh₃(110), with [0001] along [1-10], in 40.2 Å² and 72 atoms; the film is strained by −2.3% and −3.9% in the plane and +2.0% along its normal", "values": {"work_of_separation_J_per_m2": 5.93, "shortest_distance_across_A": 2.31, "contact_potential_eV": -0.0}, "standard_errors": {}, "definitions": {"work_of_separation_J_per_m2": "The energy to part the interface into two relaxed slabs, with the film still strained.", "shortest_distance_across_A": "The shortest distance between an atom of the substrate and one of the film.", "contact_potential_eV": "The film's work function less the substrate's, on the bare faces that join."}, "search": ["the learned potential PET-MAD, with D3's dispersion, relaxed 72 placings of 9 pairs of endings, and has a work of separation of 6.05 J/m² for this one", "VRh₃ ends, before relaxing and in one cell of its face, in Rh, VRh at 1.3 Å, Rh₂ at 2.7 Å (the cut goes through a plane of Rh₂, and leaves it partly filled, with Rh)", "Hf₅Si₃ ends, before relaxing and in one cell of its face, in Hf₂, Hf₂ at 0.5 Å, Si₂ at 0.9 Å, Si₂ at 2.4 Å"], "other_endings": ["in the same DFT with VRh₃ ending in Rh₂, VRh at 1.3 Å, Rh₂ at 2.7 Å and Hf₅Si₃ ending in Hf₂Si₂, Hf₂ at 1.7 Å, Hf₂ at 2.3 Å, Si₂ at 2.7 Å, which ranks 0.40 J/m² behind: contact potential −0.52 eV and work of separation 5.33 J/m², with a bare work function of 4.31 eV for VRh₃, a bare work function of 3.79 eV for Hf₅Si₃ and Si–Rh nearest across (its joined cell's furthest atom, of Si, moved 0.84 Å)", "in the same DFT with VRh₃ ending in Rh₂, VRh at 1.3 Å, Rh₂ at 2.7 Å, which ranks 0.41 J/m² behind: contact potential −0.14 eV and work of separation 5.31 J/m², with a bare work function of 4.31 eV for VRh₃ and Hf–Rh nearest across (its joined cell's furthest atom, of Rh, moved 0.39 Å)"], "bonding": "shortest distance across 2.31 Å (Si–Rh, the film's atom first); contacts within 1.17 times their covalent radii and 0.7 Å of both atoms' shortest: Si–Rh 5.0 per nm² at 2.31 Å, Hf–Rh 27.4 per nm² at 2.66–2.96 Å, Hf–V 7.5 per nm² at 2.95–2.98 Å", "structure": {"cell_A": [[0.0, 5.331, 0.0], [-7.539, 0.0, 0.0], [0.0, 0.0, 40.32]], "symbols": "Rh V Rh Rh Rh V Rh Rh Rh V Rh Rh Rh V Rh Rh Rh V Rh Rh Rh V Rh Rh Rh V Rh Rh Rh V Rh Rh Rh V Rh Rh Rh V Rh Rh Hf Hf Si Si Hf Hf Hf Hf Si Si Si Si Hf Hf Hf Hf Hf Hf Si Si Hf Hf Hf Hf Si Si Si Si Hf Hf Hf Hf", "substrate_atoms": 40, "positions_from_the_learned_potential_A": [[-1.88, 4.67, 7.07], [-3.77, 0.05, 8.31], [-3.77, 2.7, 8.2], [-1.89, 1.34, 9.47], [-1.89, 3.96, 9.55], [-3.77, 2.65, 10.78], [-3.77, 0.0, 10.86], [-1.89, 4.0, 12.17], [-1.89, 1.33, 12.16], [-3.77, 0.0, 13.48], [-3.77, 2.67, 13.48], [-1.88, 1.35, 14.83], [-1.88, 4.01, 14.79], [-3.77, 2.66, 16.1], [-3.77, 0.0, 16.1], [-1.87, 3.93, 17.42], [-1.84, 1.29, 17.57], [-3.76, 0.02, 18.56], [-3.77, 2.66, 18.77], [-1.97, 4.21, 20.02], [-5.65, 4.67, 7.07], [-7.54, 0.05, 8.31], [-0.0, 2.7, 8.2], [-5.66, 1.34, 9.47], [-5.66, 3.96, 9.55], [-7.54, 2.65, 10.78], [-0.0, 0.0, 10.86], [-5.66, 4.0, 12.17], [-5.66, 1.33, 12.16], [0.0, 0.0, 13.48], [0.0, 2.67, 13.48], [-5.66, 1.31, 14.78], [-5.66, 3.97, 14.85], [-7.53, 2.67, 16.11], [-7.54, 5.33, 16.13], [-5.7, 4.06, 17.6], [-5.68, 1.41, 17.41], [-0.01, 0.0, 18.7], [-0.01, 2.66, 18.95], [-5.58, 1.11, 20.02], [-1.94, 4.0, 33.13], [-5.62, 1.34, 33.13], [-6.76, 4.0, 33.25], [-0.8, 1.33, 33.25], [-4.75, 4.0, 31.53], [-2.81, 1.33, 31.53], [-0.01, 0.0, 30.95], [-0.01, 2.67, 30.95], [-5.24, 1.33, 30.52], [-2.32, 4.0, 30.52], [-6.08, 4.0, 29.04], [-1.48, 1.34, 29.04], [-3.78, 0.0, 28.61], [-3.78, 2.67, 28.61], [-6.58, 1.33, 28.1], [-0.98, 4.0, 28.1], [-5.74, 4.0, 26.33], [-1.82, 1.33, 26.33], [-2.98, 4.01, 26.33], [-4.58, 1.33, 26.33], [-0.95, 4.01, 24.61], [-6.61, 1.32, 24.61], [-3.78, 0.0, 24.07], [-3.78, 2.67, 24.07], [-1.48, 1.35, 23.58], [-6.07, 3.98, 23.58], [-2.33, 3.99, 22.29], [-5.23, 1.34, 22.29], [-0.01, 0.0, 21.72], [-0.01, 2.67, 21.63], [-2.8, 1.38, 21.03], [-4.76, 3.95, 21.01]], "relaxed_positions_A": [[-1.88, 4.67, 7.07], [-3.77, 0.05, 8.31], [-3.77, 2.7, 8.2], [-1.89, 1.34, 9.47], [-1.89, 3.96, 9.55], [-3.77, 2.65, 10.78], [-3.77, 0.0, 10.86], [-1.89, 4.0, 12.17], [-1.89, 1.33, 12.16], [-3.77, 0.0, 13.48], [-3.77, 2.67, 13.48], [-1.88, 1.35, 14.84], [-1.88, 4.02, 14.79], [-3.77, 2.67, 16.11], [-3.77, 0.0, 16.11], [-1.86, 3.94, 17.45], [-1.85, 1.29, 17.59], [-3.76, 0.01, 18.55], [-3.77, 2.66, 18.77], [-1.96, 4.19, 20.05], [-5.65, 4.67, 7.07], [-7.54, 0.05, 8.31], [-0.0, 2.7, 8.2], [-5.66, 1.34, 9.47], [-5.66, 3.96, 9.55], [-7.54, 2.65, 10.78], [-0.0, 0.0, 10.86], [-5.66, 4.0, 12.17], [-5.66, 1.33, 12.16], [0.0, 0.0, 13.48], [0.0, 2.67, 13.48], [-5.66, 1.32, 14.78], [-5.66, 3.98, 14.85], [-7.54, 2.67, 16.12], [-7.54, 5.33, 16.14], [-5.69, 4.06, 17.62], [-5.68, 1.41, 17.44], [-0.01, 0.01, 18.74], [-0.0, 2.66, 18.94], [-5.59, 1.13, 20.04], [-1.94, 3.99, 33.16], [-5.62, 1.33, 33.16], [-6.76, 4.0, 33.28], [-0.8, 1.32, 33.28], [-4.75, 3.99, 31.56], [-2.81, 1.33, 31.56], [-0.01, -0.01, 30.98], [-0.01, 2.66, 30.99], [-5.23, 1.33, 30.55], [-2.32, 3.99, 30.55], [-6.08, 3.99, 29.07], [-1.47, 1.33, 29.07], [-3.77, -0.0, 28.64], [-3.78, 2.66, 28.64], [-6.57, 1.33, 28.13], [-0.98, 3.99, 28.13], [-5.74, 3.99, 26.36], [-1.81, 1.33, 26.36], [-2.98, 4.0, 26.36], [-4.57, 1.32, 26.36], [-0.94, 4.0, 24.63], [-6.61, 1.32, 24.63], [-3.78, -0.0, 24.12], [-3.78, 2.66, 24.1], [-1.48, 1.35, 23.59], [-6.07, 3.97, 23.59], [-2.34, 3.99, 22.31], [-5.21, 1.33, 22.31], [-0.0, -0.0, 21.73], [-0.01, 2.66, 21.6], [-2.79, 1.37, 20.98], [-4.76, 3.95, 20.97]], "largest_force_eV_per_A": 0.015}, "notes_on_the_results": {"warnings": ["The joined cell has rearranged, moving an atom of Rh in VRh₃ by 2.5 Å, and another search could end elsewhere.", "Alone, the slab of VRh₃ has rearranged, moving an atom of Rh by 2.2 Å, much as in the joined cell. Its bare levels are that slab's, and the work is measured against it."]}, "run_times": ["structure search with the learned potential PET-MAD and D3 (72 atoms): 302 s on 16 vCPUs (AMD EPYC).", "r²SCAN+rVV10 relaxation of a slab in our DFT code, 7 runs (32 to 72 atoms): 35 to 396 s each on 16 vCPUs (AMD EPYC, Intel Xeon).", "r²SCAN+rVV10 single point of a slab in our DFT code, 7 runs (32 to 72 atoms): 35 to 190 s each on 16 vCPUs (AMD EPYC, Intel Xeon)."]}